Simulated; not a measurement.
{"formula": "AgCu(SeO4)2", "space_group": "P-1", "property": "refractive index and optical absorption", "method": {"name": "r²SCAN by independent particles, moved to HSE06's gap, without excitons, local fields, phonons or spin–orbit coupling", "program": "dft", "known_error": "We have no test on magnets, and in our tests on 54 other crystals with direct gaps over 1.2 eV, it missed the refractive index measured below the gap by 3% on average."}, "notes": ["HSE06 can hold up moments and open a false gap in a compound of more than divalent copper that is really a metal.", "The onsets share the error of HSE06's gap. In our tests on 44 magnetic insulators of 3d metals, HSE06 missed the measured gap, mostly an edge of absorption, by 0.7 eV on average, and was usually too wide.", "The remaining notes are on the crystal's structure and ground state.", "r²SCAN binds monovalent Cu in oxides too weakly against divalent Cu and the metal, by about 0.1 eV for each Cu atom in our test against measurement. So it makes Cu₂O unstable against CuO and Cu, though the real one is stable.", "r²SCAN can choose the wrong magnetic order, or give one to a crystal that really has none."], "caution": "Some of these results are doubtful; see the notes after them.", "structure": {"cell": {"a": 4.882, "b": 4.968, "c": 7.084, "alpha": 94.58, "beta": 93.3, "gamma": 110.44}, "sites": [["Ag", "1a", 0, 0, 0], ["Cu", "1b", 0, 0, 0.5], ["Se", "2i", 0.3517, 0.6461, 0.2689], ["O", "2i", 0.2145, 0.2861, 0.2556], ["O", "2i", 0.2388, 0.7664, 0.4607], ["O", "2i", 0.2675, 0.748, 0.0651], ["O", "2i", 0.2848, 0.252, 0.706]], "relaxed_in": "r²SCAN", "starting_structure": "a calculated one, made by putting other elements into a structure from the Materials Project or the Crystallography Open Database and relaxing it with the learned potential PET-OMat"}, "values": {"refractive_index_at_long_wavelengths": 2.15, "electronic_permittivity": 4.6, "refractive_index_at_589_nm": 3.09, "refractive_index_at_589_nm_by_polarisation": {"at 16° from a": 2.34, "at 48° from b": 2.96, "at 40° from c": 3.79}, "birefringence_at_long_wavelengths": 0.346, "birefringence_at_589_nm": 1.443, "abbe_number": null, "onset_of_direct_absorption_at_1_per_μm_eV": 2.07, "onset_above_band_gap_eV": 0.16, "onset_of_direct_absorption_at_10_per_μm_eV": 2.16, "direct_absorption_at_589_nm_per_μm": 3.2, "efficiency_of_an_ideal_solar_cell_0.5_μm_thick_by_direct_absorption_percent": 19.2}, "ground_state": {"method": "r²SCAN", "program": "dft", "energy_above_hull_meV_per_atom": 12, "magnetic_order": "antiferromagnetic"}, "notes_on_the_results": {"notes": ["Every transition is moved up by 1.62 eV, which makes the least direct gap 2.07 eV, as in HSE06. The band gap in HSE06 is 1.91 eV, and without phonons nothing is absorbed between the two.", "The transition across r²SCAN's least direct gap is forbidden or nearly so: its Kane energy 2|p|²/m is under 0.01 eV. No transition at that point up to 3.0 eV higher has a mean Kane energy of 1 eV. But absorption is strong just above that gap, so the transition across the least direct gap doesn't describe the edge.", "The polarisations' onsets lie close together: their spread, from where one reaches 1 per μm to where all do, is 0.07 eV.", "Up to 9 eV, the mean ε₂, smoothed, has peaks of 6.5 at 2.3 eV, 2.2 at 3.1 eV and 1.9 at 4.4 eV.", "Light of 589 nm lies above the direct gap, so the index there is the real part of a complex one, which we haven't tested and which can change fast with the wavelength. The mean index doesn't rise from 656 nm to 486, where it is 2.54 and 1.59, so it has no Abbe number.", "Sunlight (AM1.5G) offers 16.7 mA/cm² above the band gap of 1.91 eV, of which a film 500 nm thick on a mirror, with no reflection at its front, absorbs 13.0 by direct transitions. With only the radiative loss of a perfect absorber with that gap, a film's efficiency would be 19.2%. That is as uncertain as the absorption near the edge.", "The shift exceeds the gap that it corrects, so the strength of the absorption near the edge is uncertain. Where that absorption is strong, the index is uncertain too, even at long wavelengths. In a magnet one shift for all transitions is crude, and those within an ion's own shell, which colour many such crystals, are missing. Local fields, which are strong in a molecule or a molecular ion, would lower the index most along its bonds, and can halve the birefringence.", "The remaining notes are on the crystal's structure and ground state.", "The crystal's relaxation began in space group C2/m with 12 atoms in the primitive cell, and didn't keep that symmetry.", "Against the structure on which the magnetic orders were first compared, the lowest one's relaxation strains the crystal by up to 7.3% and shifts atoms by up to 0.24 Å.", "Without a U, the gap in r²SCAN of a compound with moments on an open d shell can be several times too narrow."]}, "run_times": {"this_property": ["HSE06 single point with band energies (48 atoms, 15 k-points, bands at 10 k-points, spin-polarised): 2.7 min on 32 vCPUs (AMD EPYC).", "r²SCAN single point with independent-particle optics, 2 runs (48 atoms, 252 k-points, spin-polarised): 8.0 min (1 k-point for the optics, 55 empty bands) and 97 min (139 empty bands) on 32 vCPUs (AMD EPYC).", "Together these used 57 vCPU-hours."]}}